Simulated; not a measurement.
{"formula": "CaRhGa", "space_group": "Pnma", "property": "electric field gradients and quadrupole couplings", "method": {"name": "r²SCAN", "program": "dft", "known_error": "In our tests on 74 crystals, 83 quadrupole couplings of various elements lay typically 10% from the measured ones, and within 25% four times in five, though small ones can be far off."}, "notes": ["The gradients are for atoms at rest. Vzz is the tensor's principal value of largest size. A coupling is the size of eQVzz/h, for the isotope's tabulated quadrupole moment Q (Stone, IAEA, INDC(NDS)-0833, 2021)."], "caution": "Some of these results are doubtful; see the notes after them.", "structure": {"cell": {"a": 7.336, "b": 4.421, "c": 7.122}, "sites": [["Ca", "4c", 0.0142, 0.25, 0.1882], ["Rh", "4c", 0.3437, 0.25, 0.9263], ["Ga", "4c", 0.1877, 0.25, 0.603]], "relaxed_in": "r²SCAN", "starting_structure": "a calculated one from the Open Quantum Materials Database"}, "values": {"sites": {"Ca": {"Vzz_1e21_V_per_m2": -1.16, "asymmetry": 0.49, "isotope": "43Ca", "quadrupole_coupling_size_MHz": 1.15, "highest_NQR_line_MHz": 0.239}, "Rh": {"Vzz_1e21_V_per_m2": -4.24, "asymmetry": 0.93}, "Ga": {"Vzz_1e21_V_per_m2": 4.42, "asymmetry": 0.59, "Vzz_axis": "at 46° to its shortest bond (to Rh)", "isotope": "69Ga", "quadrupole_coupling_size_MHz": 18.3, "highest_NQR_line_MHz": 9.64}}}, "ground_state": {"method": "r²SCAN", "program": "dft", "energy_above_hull_meV_per_atom": 34, "magnetic_order": "none"}, "notes_on_the_results": {"notes": ["By Löwdin's projections, Ga's p orbital along the axis of Vzz holds 0.75 electrons, and the two across it 0.76 each on average. These counts move charge from anions to cations, so they compare only between sites with like neighbours, and to about 0.03 electron. In our tests an imbalance of under 0.2 electron followed the gradient poorly.", "At Ca and Rh, a coarser mesh of k-points may change the gradient by up to a quarter, or by 0.04 × 10²¹ V/m² where it is small.", "Where the asymmetry is near 1, Vzz's sign and axis say little.", "The remaining notes are on the crystal's structure and ground state.", "The crystal lies 34 meV per atom above another structure of this formula, one from Alexandria in space group P4/nmm."]}, "run_times": {"this_property": ["r²SCAN single point with electric field gradients, 2 runs (12 atoms): 7 s (400 k-points) and 30 s (840 k-points) on 16 vCPUs.", "r²SCAN single point (12 atoms, 400 k-points): 14 s on 16 vCPUs (Intel Xeon).", "Together these used 14 vCPU-minutes."]}}